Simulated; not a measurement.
{"formula": "RuRh6Pd", "space_group": "P4/mmm", "property": "Bader charges", "method": {"name": "r²SCAN, with Bader's analysis of the density", "program": "our DFT code", "known_error": "In our tests on over 100 crystals, our DFT code's and VASP's mean charges of an element differed by 0.01 e in the median, and by about 0.3 e at most, in perchlorates, where our DFT code's match a calculation with all the electrons."}, "notes": ["A Bader charge is not an oxidation state: in a salt it's usually smaller, and in an alloy it also counts how the atoms share the space.", "Our own script averages the atoms' charges, and gives any maximum of the density on a bond between two like atoms of a non-metal or metalloid to those atoms.", "Electrons between the atoms, as in an electride, count as an atom's unless the density has a maximum there."], "structure": {"cell": {"a": 3.805, "c": 7.64}, "sites": [["Ru", "1a", 0, 0, 0], ["Rh", "1c", 0.5, 0.5, 0], ["Rh", "1d", 0.5, 0.5, 0.5], ["Rh", "4i", 0, 0.5, 0.2434], ["Pd", "1b", 0, 0, 0.5]], "relaxed_in": "r²SCAN", "starting_structure": "a calculated one from the Alexandria database"}, "values": {"mean_charges_e": {"Ru": 0.26, "Rh": -0.03, "Pd": -0.1}, "mean_basin_volumes_Å3": {"Ru": 13.3, "Rh": 13.9, "Pd": 14.1}}, "ground_state": {"method": "r²SCAN", "program": "our DFT code", "energy_above_hull_meV_per_atom": 34, "magnetic_order": "none"}, "run_times": {"this_property": ["Our DFT code, r²SCAN single point with Bader charges (8 atoms, 810 k-points): 25 s on 4 vCPUs (AMD EPYC)."]}}